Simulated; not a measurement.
{"formula": "Y2Zn5Ge", "space_group": "Cmcm", "property": "Bader charges", "method": {"name": "r²SCAN, with Bader's analysis of the density", "program": "our DFT code", "known_error": "In our tests on over 100 crystals, our DFT code's and VASP's mean charges of an element differed by 0.01 e in the median, and by about 0.3 e at most, in perchlorates, where our DFT code's match a calculation with all the electrons."}, "notes": ["Sites are numbered by element in the order of the structure's list, and are given only where an element's atoms differ by 0.05 e or more.", "A Bader charge is not an oxidation state: in a salt it's usually smaller, and in an alloy it also counts how the atoms share the space.", "Our own script averages the atoms' charges, and gives any maximum of the density on a bond between two like atoms of a non-metal or metalloid to those atoms.", "Electrons between the atoms, as in an electride, count as an atom's unless the density has a maximum there."], "structure": {"cell": {"a": 4.248, "b": 15.769, "c": 8.74}, "sites": [["Y", "4a", 0, 0, 0], ["Y", "4c", 0, 0.1998, 0.25], ["Zn", "4c", 0, 0.3976, 0.25], ["Zn", "8f", 0, 0.187, 0.6072], ["Zn", "8f", 0, 0.3487, 0.5229], ["Ge", "4c", 0, 0.5535, 0.25]], "relaxed_in": "r²SCAN", "starting_structure": "a calculated one from the Alexandria database"}, "values": {"mean_charges_e": {"Y": 1.67, "Zn": -0.4, "Ge": -1.34}, "charges_of_unlike_sites_e": {"Y1": 1.71, "Y2": 1.64, "Zn1": -0.16, "Zn2": -0.49, "Zn3": -0.43}, "mean_basin_volumes_Å3": {"Y": 16.2, "Zn": 17.3, "Ge": 27.3}}, "ground_state": {"method": "r²SCAN", "program": "our DFT code", "energy_above_hull_meV_per_atom": 0, "magnetic_order": "none"}, "run_times": {"this_property": ["Our DFT code, r²SCAN single point with Bader charges (16 atoms, 288 k-points): 23 s on 16 vCPUs (AMD EPYC)."]}}